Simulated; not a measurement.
{"title": "Next cycle's ligand exchange, on β-Si₃N₄(0001) with 6.0 NH₂ and 6.0 NH per nm²: first BCl₃ binds at N–H and loses Cl as HCl; then NH₃ replaces the grafted group's Cl with NH₂, releasing HCl (twice); and in this step SiH₂Cl₂ binds at the grafted group's N–H and loses Cl as HCl", "sort": "next cycle's ligand exchange", "process": "Steps of this sort occur in a precursor's half-cycle of atomic layer deposition. These molecules and this surface are one of many combinations that were calculated for comparison, and need not be a working process.", "equation": "B–N–H* + SiH₂Cl₂ → B–N–SiH₂Cl* + HCl", "notation": "A star marks what is bound to the surface. The atoms before a grafted atom count the surface's hydrogens that its ligands have taken, and it may be bonded to more.", "surface": "β-Si₃N₄(0001) with 6.0 NH₂ and 6.0 NH per nm², carrying the product of N–H* + BCl₃ → N–BCl₂* + HCl, and then of N–BCl₂* + NH₃ → N–BCl(NH₂)* + HCl, and then of N–BCl(NH₂)* + NH₃ → N–B(NH₂)₂* + HCl. Its B atom is bonded to one NH of the face's own", "molecules": ["BCl₃, boron trichloride", "NH₃, ammonia", "SiH₂Cl₂, dichlorosilane (DCS)", "HCl, hydrogen chloride"], "series": [{"series": "on β-Si₃N₄(0001) with 6.0 NH₂ and 6.0 NH per nm²: first BCl₃ binds at N–H and loses Cl as HCl; then NH₃ replaces the grafted group's Cl with NH₂, releasing HCl (twice); and in this step SiH₂L₂ binds at the grafted group's N–H and loses L as HL", "what_changes": "the ligand L", "here": "Cl"}, {"series": "on β-Si₃N₄(0001) with 6.0 NH₂ and 6.0 NH per nm²: first BCl₃ binds at N–H and loses Cl as HCl; then NH₃ replaces the grafted group's Cl with NH₂, releasing HCl (twice); and in this step a precursor of Si binds at the grafted group's N–H and loses Cl as HCl", "what_changes": "the rest of the precursor", "here": "SiH₂Cl₂"}, {"series": "on β-Si₃N₄(0001) with 6.0 NH₂ and 6.0 NH per nm², at a grafted M–NH₂: SiH₂Cl₂ binds at N–H and loses Cl as HCl", "what_changes": "the hydroxide or amide that is grafted beneath", "here": "B(NH₂)₂"}], "method": {"slab": "The slab was cut from the bulk crystal, with five atomic planes. Its lowest layers are held at the bulk's places, and their cut bonds are capped with H. Its top was annealed with the learned potential PET-MAD-S 1.6, and r²SCAN+rVV10 then chose among several forms. The cell has r²SCAN+rVV10's own lattice constants. The crystal's own narrow channels run straight through the slab, to its held back. For this record DFT relaxed all but the 60 held atoms of the slab's 165 (BSi₄₅N₇₁H₄₈), in a periodic cell of 13.16 by 13.16 Å at 120° (1.50 nm²) that is 27.5 Å high. Any DFT that went into making the slab beforehand, as for its lattice constants, was done in our DFT code, another plane-wave PAW code.", "dft": "Plane-wave PAW DFT in VASP 6.6.1, with a cutoff of 500 eV, the Γ point alone, Gaussian smearing of 0.01 eV and a dipole correction. Each gas is one molecule in a box, at the same cutoff. The PAW datasets are VASP's B_GW, Cl_h, H_GW, N_GW_new and Si, whose projectors are applied in real space on slabs. Structures were converged on r²SCAN+rVV10's own forces, to 0.03 eV/Å unless a doubt says otherwise, by our optimiser, in which a learned potential only chooses the next point. Each energy is then a single point from a fresh start, with its total moment held at a whole number. Where a closed shell on a slab had orbitals that polarise easily, or a narrow gap, a start with opposed moments was tried too, and a triplet if that won, if the gap was narrow or, in r²SCAN+rVV10, if one atom had filled and empty levels close together. A molecule with a small gap was tried at other total moments. Other methods began from r²SCAN+rVV10's moments, and on a slab kept an open shell's total. The lowest state is given, and that search can miss a lower one. The values in HSE06-D3(BJ), rev-vdW-DF2 and RPBE are such single points on r²SCAN+rVV10's structures, and not those methods' own minima or saddles. RPBE has no dispersion term, so can put a state that dispersion binds, as it does a large adsorbed molecule, far too high. Short launches in RPBE start each run, seed its spins, and print the charges of r²SCAN+rVV10's orbitals, which they then hold still. Their energies and forces, of which VASP can warn, aren't used.", "search": "Paths were searched with the potential PET-MAD (PET-MAD-S 1.6, learned from r²SCAN without spin), with D3(BJ) added. From 16 choices of reacting atoms it relaxed 224 poses with the bonds half made, tried to climb from 35 of them to saddles, and drove the bonds from 20 other starts, and found 20 paths, repeats included. The choices were of these sorts: at an NH₂ bonded to one B, with that group's own hydrogen; at an NH₂ bonded to one B, with the proton brought to an NH₂ bonded to one B; at an NH₂ bonded to one B, with the proton brought to an NH bonded to one B and one Si; at an NH₂ bonded to one B, with the proton brought to an NH₂ bonded to one Si; at an NH₂ bonded to one B, with the proton brought to an NH bonded to two Si. A second learned potential made 191 further searches for saddles and relaxed 200 poses of the adsorbed gas. The path that is given began as the second potential's proposal. 9 of the lowest paths were then tried in DFT. The record gives one that runs downhill from the gas if there is one, and otherwise the lowest, preferring those without side reactions. Each saddle has a negative curvature in DFT, and was followed down on both sides. A lower path, or another reaction altogether, may exist. Any barrier between the gas and the path's start wasn't searched for in DFT.", "zero_point_terms": "They are harmonic, from the vibrations of 13 atoms at and around the reacting bonds, with all the others held. Each is for r²SCAN+rVV10's own states, and needn't suit a method whose value is between others. DFT's are from central differences of 0.03 Å, which soften the turning of an X–H, so that a free H₂'s or HF's reads up to about 200i cm⁻¹. "}, "known_errors": ["This sort of step missed our check against measurements. Against 4 measured apparent activation energies, of silanes with silica's OH and of water with Al–CH₃, with zero-point terms added, r²SCAN+rVV10 was off by 0.27 eV on average (31% of their mean size), and too low in 2. On the same structures the error was 0.26 eV (30%) in HSE06-D3(BJ), 0.28 eV (33%) in rev-vdW-DF2, 0.48 eV (56%) in RPBE. Of 5 differences over 0.3 eV between those cases, r²SCAN+rVV10 had the right sign in 3, and was off by 0.45 eV (55%) on average. One reference was measured in supercritical CO₂, and one is our slope through two measured rates. No barrier of a metal precursor, or on a nitride, was checked. As a rough test of energies, one molecule's ligand exchanges in r²SCAN+rVV10 released this share of a whole cycle's measured heat, which includes the film's condensation: 72% for Al₂O₃. These checks, and any counts of repeated searches, are from calculations in our DFT code, another code. On our DFT code's structures for 81 cases, VASP's barriers and energies differed from that code's by a mean 0.016 eV in r²SCAN+rVV10 (1.4% of their mean size), by 0.009 eV or less in HSE06-D3(BJ) and RPBE (under 1%), and by 0.031 eV in rev-vdW-DF2 (3%). In the 38 quickest of 64 cases that were repeated whole, r²SCAN+rVV10's values differed by a median 0.013 eV (1%). But three of those searches ended with another path or site, and had values up to fourfold, or 1.5 eV, apart.", "In 97 random steps of this kind, searched with one potential, a second search with twice the tries found a path more than 0.1 eV lower, or one with no barrier, in 16, where barriers averaged 0.9 eV. Three slower ones hadn't ended, and neither search can find a mechanism that wasn't among its routes.", "In our DFT code, a finer k-mesh moved barriers and reaction energies by under 0.01 eV on average (under 1%), and by 0.17 eV at most.", "Energies are electronic ones, extrapolated to no smearing, with no zero-point, thermal or entropy terms and no spin–orbit coupling. They hold for this slab and coverage, and the slab's size wasn't varied for this case."], "reacting_bonds": {"site_and_mechanism": "at an NH₂ bonded to one B, with the proton brought to an NH₂ bonded to one Si (as the search began, since a pair that it drew together doesn't meet on the path)", "bonds_to_form": ["Si166–N160"], "bonds_to_break": ["N160–H161", "Si166–Cl170"], "pairs_that_the_search_drew_together": ["H161–Cl170", "H161–N142"]}, "outcome": "Two saddles were found on the path. The path's largest rise is from the path's end to the products apart.", "values": [{"quantity": "barrier", "definition": "The energy of saddle 1 less that of the adsorbed complex. It's the path's largest rise from a minimum to a later saddle. The path itself starts 0.35 eV above the latter, and no barrier between those two was calculated. In RPBE, another of the path's saddles or minima gives a larger value, which is the one given.", "eV": null}, {"quantity": "saddle's energy from the gas", "definition": "The energy of saddle 1 less that of the reactants apart. It's negative where the saddle lies below the gas's level. In RPBE, another of the path's saddles or minima gives a larger value, which is the one given.", "eV": {"r²SCAN+rVV10": -0.21, "HSE06-D3(BJ)": -0.23, "rev-vdW-DF2": -0.17, "RPBE": 0.55}, "agreement": "The slab's 3 methods with dispersion agree on the sign, and span 0.06 eV, or 29% of r²SCAN+rVV10's value. RPBE, without dispersion, has the opposite sign to r²SCAN+rVV10.", "zero_point_term_to_add_eV": {"r²SCAN+rVV10": 0.04}}, {"quantity": "reverse barrier", "definition": "The energy of saddle 1 less that of the path's end. It's the largest such rise on the way back from the path's end. In RPBE, another of the path's saddles or minima gives a larger value, which is the one given.", "eV": {"r²SCAN+rVV10": 0.75, "HSE06-D3(BJ)": 0.77, "rev-vdW-DF2": 0.69, "RPBE": 0.52}, "agreement": "The slab's 3 methods with dispersion span 0.08 eV, or 11% of r²SCAN+rVV10's value.", "zero_point_term_to_add_eV": {"r²SCAN+rVV10": -0.01}}, {"quantity": "largest rise", "definition": "Each method's own largest rise from one state to a later one, between the reactants and the products, among the states that it calculated. In r²SCAN+rVV10 it's from the path's end to the products apart.", "eV": null}, {"quantity": "adsorption energy", "definition": "The energy of the adsorbed complex less that of the reactants apart. It's negative where the gas binds, before it reacts. Only places near the reacting sites were searched.", "eV": {"r²SCAN+rVV10": -0.67, "HSE06-D3(BJ)": -0.74, "rev-vdW-DF2": -0.63, "RPBE": 0.18}, "agreement": "The slab's 3 methods with dispersion agree on the sign, and span 0.11 eV, or 16% of r²SCAN+rVV10's value. RPBE, without dispersion, has the opposite sign to r²SCAN+rVV10.", "zero_point_term_to_add_eV": {"r²SCAN+rVV10": 0.03}}, {"quantity": "reaction energy", "definition": "The energy of the products apart less that of the reactants apart. It's negative where the step releases energy. The surface after was relaxed from this path's end, and may not be in its lowest form.", "eV": {"r²SCAN+rVV10": 0.24, "HSE06-D3(BJ)": 0.2, "rev-vdW-DF2": 0.27, "RPBE": 0.64}, "agreement": "The slab's 3 methods with dispersion agree on the sign, and span 0.07 eV, or 29% of r²SCAN+rVV10's value. RPBE, without dispersion, has the same sign as r²SCAN+rVV10.", "zero_point_term_to_add_eV": {"r²SCAN+rVV10": -0.11}}, {"quantity": "reaction energy to the lowest product found", "definition": "The same equation's energy, to the lowest product of a separate search over sites and conformers, which a learned potential proposed and DFT relaxed. No path to that product was calculated. This case's series take this value. Its route or site, before it relaxed: at an NH₂ bonded to one B, with the proton brought to an NH bonded to one B and one Si. In it N134 is bonded to H139, B159 and Si86; N163 is bonded to H165, B159 and Si166; Si166 is bonded to H168, H167, N163 and Cl170.", "eV": {"r²SCAN+rVV10": 0.13, "HSE06-D3(BJ)": 0.08, "rev-vdW-DF2": 0.12, "RPBE": 0.41}, "agreement": "The slab's 3 methods with dispersion agree on the sign, and span 0.05 eV, or 38% of r²SCAN+rVV10's value. RPBE, without dispersion, has the same sign as r²SCAN+rVV10."}, {"quantity": "reaction energy before anything leaves", "definition": "The energy of the path's end less that of the reactants apart. At the path's end the acid is a salt, with its proton on N142, 3.2 Å from the halide.", "eV": {"r²SCAN+rVV10": -0.96, "HSE06-D3(BJ)": -1.01, "rev-vdW-DF2": -0.86, "RPBE": 0.03}, "agreement": "The slab's 3 methods with dispersion agree on the sign, and span 0.15 eV, or 16% of r²SCAN+rVV10's value.", "zero_point_term_to_add_eV": {"r²SCAN+rVV10": 0.05}}, {"quantity": "desorption energy of what leaves", "definition": "The energy of the products apart less that of the path's end. It includes the surface's relaxation afterwards, and no barrier to it was searched for. At the path's end the acid is a salt, with its proton on N142, 3.2 Å from the halide.", "eV": {"HSE06-D3(BJ)": 1.21, "rev-vdW-DF2": 1.12, "RPBE": 0.61}, "zero_point_term_to_add_eV": {"r²SCAN+rVV10": -0.16}}], "rate_constants": {"about": "log₁₀ of rates in s⁻¹ over one saddle at one site, by harmonic transition-state theory. Each takes its method's energies, and r²SCAN+rVV10's quantum vibrations of the atoms that the zero-point terms cover, with those under 50 cm⁻¹ raised to that. The spread is that of the methods with dispersion. It isn't the whole error, since tunnelling, other paths, anharmonic motion and the other atoms' entropy are left out. None is given where a barrier is too low for the theory, or from a molecule that the method binds by under 3kT. They haven't been checked against measurements, and aren't rates of growth or etching.", "tables": [{"of": "From the gas over saddle 1. It's for a free site and an ideal gas at 1 Torr, and holds while adsorbed molecules mostly desorb again. None is given where they would mostly fill the site. In RPBE another saddle or minimum gives a larger rise, so there the step is probably slower. The products lie above this saddle, so the whole step can be far slower.", "rates": [{"celsius": 100, "log10_per_second": {"r²SCAN+rVV10": 2.5, "HSE06-D3(BJ)": 2.8, "rev-vdW-DF2": 2.0, "RPBE": -7.0}, "spread_in_decades": 0.8}, {"celsius": 200, "log10_per_second": {"r²SCAN+rVV10": 2.1, "HSE06-D3(BJ)": 2.4, "rev-vdW-DF2": 1.7, "RPBE": -5.3}, "spread_in_decades": 0.7}, {"celsius": 300, "log10_per_second": {"r²SCAN+rVV10": 1.9, "HSE06-D3(BJ)": 2.1, "rev-vdW-DF2": 1.6, "RPBE": -4.2}, "spread_in_decades": 0.5}, {"celsius": 400, "log10_per_second": {"r²SCAN+rVV10": 1.8, "HSE06-D3(BJ)": 2.0, "rev-vdW-DF2": 1.5, "RPBE": -3.5}, "spread_in_decades": 0.5}]}, {"of": "Backwards from the path's end over saddle 1. The molecule can desorb instead, so this doesn't rank gases by how readily they react. In RPBE another saddle or minimum gives a larger rise, so there the step is probably slower.", "rates": [{"celsius": 100, "log10_per_second": {"r²SCAN+rVV10": 2.9, "HSE06-D3(BJ)": 2.5, "rev-vdW-DF2": 3.7, "RPBE": 6.8}}, {"celsius": 200, "log10_per_second": {"r²SCAN+rVV10": 5.1, "HSE06-D3(BJ)": 4.8, "rev-vdW-DF2": 5.7, "RPBE": 8.1}, "spread_in_decades": 0.9}, {"celsius": 300, "log10_per_second": {"r²SCAN+rVV10": 6.5, "HSE06-D3(BJ)": 6.3, "rev-vdW-DF2": 7.1, "RPBE": 9.1}, "spread_in_decades": 0.8}, {"celsius": 400, "log10_per_second": {"r²SCAN+rVV10": 7.5, "HSE06-D3(BJ)": 7.4, "rev-vdW-DF2": 8.0, "RPBE": 9.7}, "spread_in_decades": 0.6}]}]}, "notes": ["Where two minima follow each other on the path, the saddle between them wasn't located. They can differ in conformation or in bonding.", "HSE06-D3(BJ)'s exact exchange is on VASP's coarser grid (PRECFOCK = Fast). "], "states": {"about": "All of these are r²SCAN+rVV10's, unless a key names another method. An atom's number is its place in the cell, and a bonded neighbour is any atom within about 1.3 times the sum of the covalent radii, which at a saddle can be a mere contact. Energies count from the surface before the step, with any arriving gas far away. An imaginary wavenumber is from DFT's curvature along a direction that the optimiser's model gave, so its size is roughly a lower limit. Stiff vibrations are the harmonic ones above 1300 cm⁻¹, of the atoms around the reacting bonds alone. A slab's gap and edges are those of the whole thin slab at its k-points, surface states and underside included, so they aren't the material's own. Where a molecule has no bound empty level, its LUMO is a state of its box. The dipole is the whole cell's, and is positive where its positive end is on top. Bader's charges are from VASP's smooth valence density, in basins that critic2 found, and in tests lay up to 0.23 e from those of our DFT code (about 6% of Si's, and 10% of H's). ", "in_order": [{"state": "the surface before the step", "is": "a minimum", "lengths_Å": {"N160–H161": 1.0, "H161–N142": 3.73}, "stiff_vibrations_per_cm": [1544, 1580, 3468, 3555, 3559, 3680], "bonded_neighbours_Å": {"N142": "H148 1.01, H146 1.01, Si89 1.73", "N160": "H161 1.00, H162 1.01, B159 1.43", "H161": "N160 1.00"}, "bader_charges_e": {"N142": -1.69, "N160": -1.67, "H161": 0.45}, "gap_eV": {"r²SCAN+rVV10": 3.73, "HSE06-D3(BJ)": 4.17}, "band_edges_from_the_vacuum_eV": {"r²SCAN+rVV10": {"highest_filled": -4.3, "lowest_empty": -0.56}, "HSE06-D3(BJ)": {"highest_filled": -4.92, "lowest_empty": -0.75}}, "dipole_e_Å": 0.71}, {"state": "the arriving gas", "is": "a molecule of SiH₂Cl₂", "lengths_Å": {"Si166–Cl170": 2.04}, "stiff_vibrations_per_cm": [2263, 2276], "bonded_neighbours_Å": {"Si166": "H167 1.47, H168 1.47, Cl169 2.04, Cl170 2.04", "Cl170": "Si166 2.04"}, "bader_charges_e": {"Si166": 2.75, "Cl170": -0.75}, "homo_lumo_gap_eV": {"r²SCAN+rVV10": 7.39, "HSE06-D3(BJ)": 8.03}}, {"state": "the adsorbed complex", "is": "a minimum off the path, the lowest that was found with the gas whole, which may lie at another site", "energy_eV": -0.67, "lengths_Å": {"Si166–Cl170": 2.18, "Si166–N163": 2.17, "Si166–B159": 3.06}, "bonded_neighbours_Å": {"B159": "N134 1.41, N160 1.41, N163 1.50", "N163": "H164 1.02, H165 1.02, B159 1.50, Si166 2.17", "Si166": "H168 1.47, H167 1.47, Cl169 2.09, Cl170 2.18, N163 2.17", "Cl170": "Si166 2.18"}, "bader_charges_e": {"B159": 2.25, "N163": -1.64, "Si166": 2.73, "Cl170": -0.79, "sum over the atoms from the gas": -0.07}, "gap_eV": {"r²SCAN+rVV10": 3.89, "HSE06-D3(BJ)": 4.38}, "dipole_e_Å": 0.36, "other_bonds_since_the_reactants": "N163–Si166 formed"}, {"state": "the path's start", "is": "a minimum", "energy_eV": -0.32, "lengths_Å": {"Si166–N160": 3.33, "N160–H161": 1.01, "Si166–Cl170": 2.05, "H161–Cl170": 3.15, "H161–N142": 3.41}}, {"state": "saddle 1", "is": "a saddle", "energy_eV": -0.21, "lengths_Å": {"Si166–N160": 2.47, "N160–H161": 1.01, "Si166–Cl170": 2.09, "H161–Cl170": 2.91, "H161–N142": 3.13}, "angles_deg": {"H161–N160–Si166": 96, "Cl170–Si166–N160": 80}, "stiff_vibrations_per_cm": [1531, 1615, 2189, 2236, 3442, 3535, 3551, 3642], "bonded_neighbours_Å": {"N142": "H146 1.01, H148 1.01, Si89 1.72", "N160": "H161 1.01, H162 1.02, B159 1.47", "H161": "N160 1.01", "Si166": "H167 1.47, H168 1.48, Cl169 2.06, Cl170 2.09", "Cl170": "Si166 2.09"}, "bader_charges_e": {"N142": -1.68, "N160": -1.6, "H161": 0.42, "Si166": 2.73, "Cl170": -0.77}, "gap_eV": {"r²SCAN+rVV10": 3.88, "HSE06-D3(BJ)": 4.36}, "dipole_e_Å": 0.29}, {"state": "intermediate 1", "is": "a minimum", "energy_eV": -0.31, "lengths_Å": {"Si166–N160": 2.01, "N160–H161": 1.02, "Si166–Cl170": 2.17, "H161–Cl170": 2.78, "H161–N142": 2.52}}, {"state": "intermediate 2", "is": "a minimum", "energy_eV": -0.47, "lengths_Å": {"Si166–N160": 1.84, "N160–H161": 1.06, "Si166–Cl170": 2.54, "H161–Cl170": 2.78, "H161–N142": 1.85}}, {"state": "saddle 2", "is": "a saddle", "energy_eV": -0.4, "lengths_Å": {"Si166–N160": 1.81, "N160–H161": 1.23, "Si166–Cl170": 2.76, "H161–Cl170": 2.93, "H161–N142": 1.43}, "angles_deg": {"H161–N160–Si166": 104, "Cl170–Si166–N160": 83}, "imaginary_wavenumber_per_cm": 674, "bonded_neighbours_Å": {"N142": "H148 1.02, H146 1.03, Si89 1.76", "N160": "H162 1.02, H161 1.23, B159 1.52, Si166 1.81", "H161": "N160 1.23", "Si166": "H168 1.46, H167 1.46, N160 1.81, Cl169 2.11", "Cl170": "none"}, "bader_charges_e": {"N142": -1.64, "N160": -1.85, "H161": 0.5, "Si166": 2.75, "Cl170": -0.77}, "gap_eV": {"r²SCAN+rVV10": 4.19, "HSE06-D3(BJ)": 4.75}, "dipole_e_Å": -0.28}, {"state": "the path's end", "is": "a minimum", "energy_eV": -0.96, "lengths_Å": {"Si166–N160": 1.72, "N160–H161": 2.54, "Si166–Cl170": 3.21, "H161–Cl170": 3.24, "H161–N142": 1.02}, "bonded_neighbours_Å": {"N142": "H161 1.02, H148 1.04, H146 1.07, Si89 1.82", "N160": "H162 1.02, B159 1.45, Si166 1.72", "H161": "N142 1.02", "Si166": "H168 1.47, H167 1.48, N160 1.72, Cl169 2.09", "Cl170": "none"}, "bader_charges_e": {"N142": -1.59, "N160": -1.98, "H161": 0.47, "Si166": 2.79, "Cl170": -0.77}, "gap_eV": {"r²SCAN+rVV10": 4.37, "HSE06-D3(BJ)": 4.97}, "dipole_e_Å": -0.52}, {"state": "the surface after the step", "is": "a minimum", "lengths_Å": {"Si166–N160": 1.7}, "stiff_vibrations_per_cm": [1347, 1578, 2231, 2243, 3464, 3496, 3570], "bonded_neighbours_Å": {"N142": "H146 1.01, H148 1.02, Si89 1.73", "N160": "H162 1.01, B159 1.45, Si166 1.70", "Si166": "H168 1.48, H167 1.48, N160 1.70, Cl169 2.09"}, "bader_charges_e": {"N142": -1.66, "N160": -1.98, "Si166": 2.81}, "gap_eV": {"r²SCAN+rVV10": 4.03, "HSE06-D3(BJ)": 4.56}, "band_edges_from_the_vacuum_eV": {"r²SCAN+rVV10": {"highest_filled": -5.24, "lowest_empty": -1.21}, "HSE06-D3(BJ)": {"highest_filled": -5.85, "lowest_empty": -1.3}}, "dipole_e_Å": -0.07}, {"state": "the leaving gas", "is": "a molecule of HCl", "lengths_Å": {"H161–Cl170": 1.28}, "stiff_vibrations_per_cm": [2971], "bonded_neighbours_Å": {"H161": "Cl170 1.28", "Cl170": "H161 1.28"}, "bader_charges_e": {"H161": 0.28, "Cl170": -0.28}, "homo_lumo_gap_eV": {"r²SCAN+rVV10": 7.8, "HSE06-D3(BJ)": 8.31}}]}, "structures": {"about": "Positions in Å of the reacting groups and the atoms that hold them, with the vacuum along +z. The slab is periodic in its plane, so two bonded atoms may be printed a cell apart. The minima and saddles are r²SCAN+rVV10's.", "the path's start": "Si89 10.48 0.23 13.02; N142 10.97 1.13 14.41; H146 10.71 0.69 15.29; H148 11.94 1.41 14.42; B159 9.01 -2.16 15.75; N160 9.01 -0.80 16.22; H161 9.53 -0.51 17.03; H162 8.85 -0.07 15.55; Si166 6.65 -0.30 18.52; H167 7.74 -1.25 18.79; H168 5.76 -0.15 19.69; Cl169 5.51 -0.94 16.97; Cl170 7.42 1.56 18.14", "saddle 1": "Si89 10.48 0.24 13.03; N142 10.95 1.16 14.40; H146 10.47 1.06 15.28; H148 11.92 1.42 14.51; B159 9.14 -2.35 15.67; N160 9.18 -1.01 16.25; H161 10.06 -0.76 16.71; H162 8.97 -0.30 15.55; Si166 7.72 -0.52 18.18; H167 8.71 -1.50 18.67; H168 6.90 -0.19 19.37; Cl169 6.23 -1.22 16.93; Cl170 8.43 1.40 17.77", "saddle 2": "Si89 10.46 0.21 12.98; N142 11.01 0.81 14.54; H146 10.59 1.67 14.91; H148 12.02 0.90 14.60; B159 9.40 -2.09 15.58; N160 9.44 -0.65 16.06; H161 10.30 -0.06 15.42; H162 8.63 -0.17 15.66; Si166 9.62 0.03 17.73; H167 10.87 0.79 17.85; H168 8.35 0.45 18.30; Cl169 10.07 -1.62 18.97; Cl170 9.08 2.41 16.43", "the path's end": "Si89 10.43 0.19 12.95; N142 11.15 0.96 14.42; H146 10.51 1.62 14.97; H148 12.02 1.45 14.13; B159 9.36 -2.28 15.63; N160 9.45 -0.98 16.25; H161 11.36 0.22 15.10; H162 8.84 -0.29 15.81; Si166 10.15 -0.33 17.68; H167 11.38 0.45 17.41; H168 9.19 0.40 18.52; Cl169 10.85 -1.88 18.87; Cl170 9.26 2.41 16.24"}, "run_times": ["search for the lowest product with the learned potential PET-MAD and D3(BJ), 4 runs (163 to 170 atoms): 558 to 928 s each on 16 vCPUs (AMD EPYC, Intel Xeon).", "first guesses at the step's saddles with the learned potential PET-MAD and D3(BJ), 4 runs (163 to 170 atoms): 565 to 947 s each on 16 vCPUs (AMD EPYC, Intel Xeon).", "relaxations with a learned potential, and not DFT, 5 runs (161 to 170 atoms): 38 to 65 s each on one shared H100.", "checks of the proposed structures with the learned potential PET-MAD and D3(BJ), 5 runs (163 to 170 atoms): 48 to 722 s each on 8 vCPUs (AMD EPYC, Intel Xeon).", "r²SCAN+rVV10 relaxation in VASP, with the learned potential PET-MAD choosing the steps, 24 runs (159 to 170 atoms): 307 to 917 s each on 32 vCPUs (AMD EPYC, Intel Xeon).", "r²SCAN+rVV10 single point in VASP, after a rough start in RPBE, 30 runs (159 to 170 atoms): 250 to 541 s each on 32 vCPUs (AMD EPYC, Intel Xeon).", "r²SCAN+rVV10 relaxation of a molecule in VASP, with the learned potential PET-MAD choosing the steps, 4 runs (2 to 5 atoms): 56 to 182 s each on 8 vCPUs (AMD EPYC, Intel Xeon).", "r²SCAN+rVV10 single point of a molecule in VASP, after a rough start in RPBE, 4 runs (2 to 5 atoms): 76 to 125 s each on 8 vCPUs (AMD EPYC, Intel Xeon).", "search for the step's paths with the learned potential PET-MAD and D3(BJ) (170 atoms): 10,870 s on 16 vCPUs (Intel Xeon).", "searches for saddles and their ends with a learned potential, and not DFT, 3 runs (170 atoms): 23 to 536 s each on one shared H100.", "turning groups about their bonds, with no energies: 4 s on 4 vCPUs (AMD EPYC).", "r²SCAN+rVV10 search for saddles and their ends in VASP, with the learned potential PET-MAD choosing the steps (170 atoms): 11,126 s on 32 vCPUs (AMD EPYC).", "rev-vdW-DF2 single point in VASP, after a rough start in RPBE, 7 runs (165 to 170 atoms): 257 to 430 s each on 16 vCPUs (AMD EPYC, Intel Xeon).", "RPBE single point in VASP, after a rough start in RPBE, 7 runs (165 to 170 atoms): 164 to 370 s each on 16 vCPUs (AMD EPYC, Intel Xeon).", "HSE06-D3(BJ) single point in VASP, after a rough start in RPBE, 7 runs (165 to 170 atoms): 393 to 678 s each on 32 vCPUs (AMD EPYC, Intel Xeon).", "rev-vdW-DF2 single point of a molecule in VASP, after a rough start in RPBE, 2 runs (2 to 5 atoms): 32 to 38 s each on 8 vCPUs (AMD EPYC, Intel Xeon).", "RPBE single point of a molecule in VASP, after a rough start in RPBE, 2 runs (2 to 5 atoms): 14 to 23 s each on 8 vCPUs (AMD EPYC, Intel Xeon).", "HSE06-D3(BJ) single point of a molecule in VASP, after a rough start in RPBE, 2 runs (2 to 5 atoms): 22 to 33 s each on 8 vCPUs (AMD EPYC, Intel Xeon).", "r²SCAN+rVV10 force constants by finite differences in VASP, 6 runs (165 to 170 atoms): 5,191 to 10,496 s each on 32 vCPUs (AMD EPYC, Intel Xeon).", "r²SCAN+rVV10 force constants by finite differences in VASP, 2 runs (2 to 5 atoms): 279 to 984 s each on 8 vCPUs (Intel Xeon)."]}